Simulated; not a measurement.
{"formula": "TlAsS2", "space_group": "P2_1/c", "property": "relaxed structure and ground state", "method": {"name": "RPBE", "program": "dft", "in_general": "The crystal is relaxed with density functional theory in a plane-wave PAW code, using RPBE, a GGA functional, with spin. DFT starts from a learned potential's guess (PET-MAD or PET-OMat) where that lies near the starting structure, and from the starting structure too where the guess goes far. A few collinear magnetic orders are tried wherever a moment survives, and the relaxation keeps the starting symmetry unless such an order lowers it. All this is at 0 K, for perfectly ordered crystals, without zero-point energy, spin–orbit coupling, a Hubbard U or long-range dispersion forces.", "caveats": ["Spin–orbit coupling, which is left out, may narrow this gap. In our tests on 202 insulators with thallium, pooled over methods from PBE and r²SCAN to hybrids and G₀W₀, it took 0.15 eV off the gap in the median, and up to 1.0."]}, "values": {"volume_Å3_per_atom": 37.57, "density_g_per_cm3": 3.79, "formation_energy_eV_per_atom": -0.278, "band_gap_eV": 1.98, "least_direct_gap_eV": 1.98, "magnetic_order": "none"}, "structure": {"cell": {"a": 6.759, "b": 12.055, "c": 15.883, "beta": 111.72}, "sites": [["Tl", "4e", 0.1256, 0.1623, 0.0874], ["Tl", "4e", 0.2666, 0.5727, 0.8496], ["As", "4e", 0.2512, 0.6523, 0.213], ["As", "4e", 0.4937, 0.1053, 0.8453], ["S", "4e", 0.1711, 0.5811, 0.6453], ["S", "4e", 0.2936, 0.0406, 0.6974], ["S", "4e", 0.3406, 0.676, 0.3606], ["S", "4e", 0.4392, 0.2059, 0.3128]], "relaxed_in": "RPBE", "starting_structure": "a measured one from the Crystallography Open Database", "before_relaxation": {"space_group": "P2_1/c", "cell": {"a": 6.114, "b": 11.313, "c": 12.296, "beta": 104.21}, "sites": [["Tl", "4e", 0.1628, 0.1879, 0.0523], ["Tl", "4e", 0.2644, 0.5557, 0.8989], ["As", "4e", 0.227, 0.6649, 0.1948], ["As", "4e", 0.466, 0.0863, 0.8647], ["S", "4e", 0.188, 0.557, 0.651], ["S", "4e", 0.271, 0.039, 0.683], ["S", "4e", 0.285, 0.689, 0.378], ["S", "4e", 0.425, 0.212, 0.333]]}}, "measured": ["The calculation began from the structure of COD 9011731 (Balić-Žunić et al., Neues Jahrbuch für Mineralogie, Abhandlungen 168, 213, 1995)."], "notes_on_the_results": {"notes": ["Relaxed TlAsS₂: space group P2_1/c, 32 atoms in the primitive cell, 37.57 Å³ per atom, 3.79 g/cm³", "Neighbours: Tl1 has 5 S at 3.06 to 3.63 Å [1 more S at 3.96 Å]. Tl2 has 5 S at 3.06 to 3.67 Å. As1 and As2 have 3 S at 2.21 to 2.37 Å [AsS₃ trigonal pyramid]. S1 has 1 As at 2.23 Å and 3 Tl (1 at 3.06, 1 at 3.07 and 1 at 3.63 Å). S2 and S4 have 2 As at 2.33 to 2.37 Å (103 to 105° apart) and 2 Tl at 3.35 to 3.67 Å. S3 has 1 As at 2.21 Å and 3 Tl (1 at 3.06, 1 at 3.39 and 1 at 3.54 Å). The shortest Tl–As distance is 3.94 Å.", "The strongest bonds, judged by their lengths, form chains, and the shortest contact between those is Tl–S at 3.54 Å.", "DFT ends in this structure both from the starting structure and from a learned potential's guess.", "Formation energy: −0.278 eV per atom, from hcp Tl (space group P6_3/mmc), grey As (space group R-3m) and orthorhombic S₈ (space group Fddd).", "Magnetism: no moments survive from a start with parallel spins.", "Band gap (RPBE): 1.98 eV, direct, at the zone-boundary point k = (0.5, 0, 0). Spin–orbit coupling, which is left out, may narrow this gap. In our tests on 202 insulators with thallium, pooled over methods from PBE and r²SCAN to hybrids and G₀W₀, it took 0.15 eV off the gap in the median, and up to 1.0. Here k is in the reciprocal axes of the conventional cell."]}, "run_times": {"this_calculation": ["The learned potential PET-MAD, first guess at the structure, which DFT may not use (32 atoms): 12 s on 4 vCPUs (Intel Xeon).", "RPBE single point, 2 runs (32 atoms, 12 k-points, spin-polarised): 61 to 67 s each on 4 vCPUs (Intel Xeon).", "RPBE relaxation, 5 runs (32 atoms): from 16 s (8 k-points, 2 steps) to 52 s (12 k-points, 18 steps) on 16 vCPUs, summing to 2.6 min.", "RPBE single point with band energies, 2 runs (32 atoms, 8 k-points): 21 s (bands at 23 k-points) and 27 s (bands at 57 k-points) on 16 vCPUs.", "Together these used 64 vCPU-minutes."]}}